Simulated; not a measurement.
{"formula": "Pb2PtO6", "space_group": "Pnnm", "property": "refractive index and optical absorption", "method": {"name": "r²SCAN by independent particles, moved to HSE06's gap, without excitons, local fields, phonons or spin–orbit coupling", "program": "dft", "known_error": "In our tests on 54 crystals with direct gaps over 1.2 eV, it missed the refractive index measured below the gap by 3% on average, while Abbe numbers were about a quarter too high, and absorption near the edge was often only half the measured."}, "notes": ["The onsets share the error of HSE06's gap. We have no test on such crystals, and in our tests on nine compounds of Pd, Pt or Ir without moments, none an oxide, fluoride or chloride, HSE06 missed the measured gap by 0.3 eV on average, either way.", "Coordinates of k are in the reciprocal axes of the conventional cell."], "caution": "Some of these results are doubtful; see the notes after them.", "values": {"refractive_index_at_long_wavelengths": 2.71, "electronic_permittivity": 7.35, "refractive_index_at_589_nm": 3.0, "refractive_index_at_589_nm_by_polarisation": {"along a": 2.7, "along b": 3.39, "along c": 2.86}, "birefringence_at_long_wavelengths": 0.384, "birefringence_at_589_nm": 0.686, "abbe_number": null, "onset_of_direct_absorption_at_1_per_μm_eV": 1.17, "onset_above_band_gap_eV": 0.21, "onset_of_direct_absorption_at_10_per_μm_eV": 2.46, "direct_absorption_at_589_nm_per_μm": 5.4, "efficiency_of_an_ideal_solar_cell_0.5_μm_thick_by_direct_absorption_percent": 24.5}, "structure": {"cell": {"a": 4.942, "b": 5.628, "c": 8.975}, "sites": [["Pb", "4e", 0, 0, 0.1898], ["Pt", "2c", 0, 0.5, 0], ["O", "4g", 0.1984, 0.1938, 0], ["O", "8h", 0.2189, 0.6605, 0.1568]], "relaxed_in": "r²SCAN", "starting_structure": "a calculated one from the Alexandria database"}, "ground_state": {"method": "r²SCAN", "program": "dft", "energy_above_hull_meV_per_atom": 18, "magnetic_order": "none"}, "notes_on_the_results": {"notes": ["Every transition is moved up by 0.73 eV, which makes the least direct gap 1.17 eV, as in HSE06. The band gap in HSE06 is 0.96 eV, and without phonons nothing is absorbed between the two.", "The transition across r²SCAN's least direct gap, at a point near k = (0, 0, 0.13), is weak: its Kane energy 2|p|²/m is 0.18 eV, as a mean over polarisations (0.00 along a, 0.00 along b and 0.54 along c). The first transition at that point whose mean Kane energy is 1 eV or more lies 1.39 eV higher.", "The polarisations' onsets lie close together: their spread, from where one reaches 1 per μm to where all do, is 0.05 eV.", "Up to 8 eV, the mean ε₂, smoothed by 0.1 eV, has peaks of 1.6 at 1.3 eV, 7.4 at 4.9 eV and 5.9 at 6.0 eV.", "Light of 589 nm lies above the direct gap, so the index there is the real part of a complex one, which we haven't tested and which can change fast with the wavelength. The mean index rises by 0.3993 from 656 to 486 nm, for an Abbe number of 5.0, which doesn't count, since the crystal absorbs at or near those wavelengths.", "Sunlight (AM1.5G) offers 50.7 mA/cm² above the band gap of 0.96 eV, of which a film 500 nm thick on a mirror, with no reflection at its front, absorbs 40.3 by direct transitions. With only the radiative loss of a perfect absorber with that gap, a film's efficiency would be 24.5%. That is as uncertain as the absorption near the edge.", "The shift exceeds the gap that it corrects, so the strength of the absorption near the edge is uncertain. If p, d or f levels of Pb and Pt form a band edge, spin–orbit coupling mixes them, which can brighten a weak or forbidden transition, though not one that parity forbids.", "The remaining notes are on the crystal's structure and ground state.", "In r²SCAN, a gap as narrow as this crystal's is often half the real one, or less."]}, "run_times": {"this_property": ["HSE06 single point with band energies (18 atoms, 64 k-points, bands at 2 k-points): 28 s on 16 vCPUs (AMD EPYC).", "HSE06 single point (18 atoms, 64 k-points): 42 s on 16 vCPUs (AMD EPYC).", "r²SCAN single point with independent-particle optics (18 atoms, 144 k-points, 72-point k-mesh for the optics, 146 bands, k·p interpolation between the k-points): 92 s on 4 vCPUs (AMD EPYC).", "r²SCAN single point with independent-particle optics (18 atoms, 144 k-points, 1 k-point for the optics, 32 empty bands): 37 s on 4 vCPUs (AMD EPYC).", "Together these used 27 vCPU-minutes."]}}